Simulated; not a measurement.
{"material": "amorphous Zr₇₀Ti₃₀ oxide", "nominal_atomic_percent": {"O": 66.67, "Ti": 10.0, "Zr": 23.33}, "how_its_cells_were_made": "The learned potential PET-MAD-S 1.6 cooled 6 melts of about 100 atoms (starting temperature 3600 to 3900 K) at 79 to 240 K/ps, with its pressure corrected to DFT's, to 45% of their starting temperature, and then to 300 K in a few ps. VASP, in r²SCAN+rVV10 without spin, then relaxed each glass's atoms and volume at 0 K. Springs kept the hot anions from pairing. So fast a quench leaves more disorder than a real glass has, and the composition may really crystallise or unmix.", "cell": "Number 1 of 6. One cell's values scatter about the glass's.", "atoms_in_the_cell": {"O": 66, "Ti": 10, "Zr": 23}, "structure": {"method": "A learned potential's quench, last relaxed in r²SCAN+rVV10 by our DFT code.", "cubic_cell_side_angstrom": 10.66, "positions_angstrom": {"O": [[9.12, 9.29, 0.84], [0.92, 5.29, 1.66], [6.46, 2.71, 7.04], [5.48, 0.28, 10.56], [0.82, 0.11, 1.73], [9.61, 10.49, 7.01], [0.75, 1.39, 8.62], [7.55, 0.67, 1.42], [3.86, 9.42, 1.14], [2.37, 2.72, 7.39], [7.48, 7.33, 4.05], [9.21, 6.41, 6.75], [5.9, 3.99, 0.27], [9.81, 4.71, 3.31], [6.69, 8.64, 0.29], [8.69, 3.87, 0.57], [5.28, 1.88, 4.98], [6.92, 10.48, 8.11], [4.95, 4.05, 3.58], [6.14, 5.7, 8.73], [1.46, 10.34, 6.89], [3.71, 5.19, 7.81], [8.37, 4.28, 8.52], [6.57, 7.72, 6.7], [9.8, 8.52, 5.42], [4.79, 7.92, 9.04], [10.48, 1.07, 4.71], [7.53, 6.36, 1.17], [5.5, 5.18, 5.83], [2.82, 1.62, 0.23], [2.03, 9.08, 4.41], [3.13, 4.29, 0.66], [9.96, 6.35, 10.05], [7.49, 3.22, 3.25], [0.28, 8.16, 7.98], [2.1, 9.94, 9.47], [2.04, 3.02, 2.92], [2.84, 4.66, 5.24], [7.52, 9.67, 5.61], [5.15, 9.94, 5.35], [6.16, 9.28, 2.9], [9.55, 0.68, 10.13], [8.8, 9.01, 9.0], [4.21, 0.5, 7.43], [9.0, 9.92, 3.28], [8.0, 1.46, 5.17], [0.39, 3.6, 5.31], [0.38, 4.58, 8.17], [0.4, 3.22, 10.58], [3.2, 8.25, 6.74], [0.64, 6.55, 4.62], [5.1, 1.99, 1.86], [2.98, 5.91, 3.01], [8.4, 4.39, 5.41], [4.72, 7.32, 4.74], [7.48, 2.12, 9.76], [9.54, 7.15, 2.57], [2.06, 6.66, 9.79], [3.71, 0.25, 3.02], [4.46, 2.68, 9.21], [1.94, 7.89, 1.32], [1.5, 6.27, 6.98], [2.52, 1.38, 5.14], [9.83, 2.04, 2.25], [4.29, 6.74, 0.67], [9.67, 2.58, 7.23]], "Ti": [[4.26, 5.51, 4.39], [9.47, 0.13, 1.78], [6.13, 8.51, 4.66], [9.41, 4.5, 7.09], [4.24, 2.98, 0.37], [9.18, 10.47, 5.13], [2.56, 6.04, 1.2], [5.25, 10.6, 1.61], [2.27, 4.56, 7.09], [0.57, 6.44, 8.78]], "Zr": [[7.51, 10.4, 10.01], [9.56, 5.58, 1.18], [0.04, 10.1, 8.75], [6.31, 0.64, 6.46], [6.45, 3.55, 5.08], [6.33, 3.64, 8.81], [3.19, 8.39, 10.15], [2.23, 9.51, 2.46], [9.23, 6.42, 4.51], [7.24, 2.73, 1.31], [6.04, 6.73, 10.46], [0.77, 1.69, 6.47], [9.59, 2.65, 9.37], [4.83, 6.9, 7.24], [3.24, 10.23, 5.83], [2.94, 1.24, 8.8], [7.86, 8.24, 2.05], [3.78, 2.15, 3.72], [9.36, 2.78, 4.16], [8.46, 8.43, 7.14], [1.18, 8.0, 6.05], [1.25, 4.84, 3.73], [1.15, 2.19, 1.32]]}}, "density": {"method": "The volume that VASP's r²SCAN+rVV10 gave after the learned potential's quench.", "known_error": "It was 4% from the measured density (root mean square) in 45 oxide glasses and dense films.", "g_per_cm3": 4.98}, "thermal_conductivity": {"method": "Calculated by the harmonic theory of Allen and Feldman, in r²SCAN+rVV10 without spin, by our plane-wave PAW DFT code. That relaxed the cell's atoms again at its volume, to 0.003 eV/Å, and found its force constants by perturbation theory, at 500 eV and Γ. They were interpolated to 4×4×4 wavevectors, with the long-ranged forces of the Born charges. A mode's diffusivity sums its couplings to the others by the heat flux, and we gave that sum's delta function a Gaussian's standard deviation of 1.2 meV, which is four spacings of the lower half of the modes. The modes have Bose–Einstein statistics, and the structure is frozen at every temperature. Anharmonicity, the long free paths of sound waves, any electrons' heat and a film's interfaces are left out.", "known_error": "It usually reads low, and it failed its check on films. For about 55 bulk oxide glasses at room temperature, it gave a median 0.8 of the measured value, and 0.65 to 1.1 for eight in ten. About a quarter of those were measured as diffusivities, which we multiplied by our own heat capacities. For 19 oxide and nitride films the median was 0.8 too, but that range was 0.5 to 1.6, and it predicted the changes between one laboratory's films no better than assuming none. In–Zn and In–Ga–Zn oxides read 0.45 to 0.75, and no oxide of Hf or Zr could be checked. Other temperatures are nearly unchecked, and the cold values can be much lower still, as Si₃N₄'s was at 100 K.", "at_300_k_w_per_m_k": 1.06, "along_x_y_and_z_at_300_k_w_per_m_k": [1.08, 1.04, 1.06], "by_temperature_w_per_m_k": {"100 K": 0.49, "150 K": 0.711, "200 K": 0.87, "250 K": 0.983, "300 K": 1.06, "400 K": 1.16, "500 K": 1.22, "600 K": 1.25}}, "dielectric_response": {"method": "Perturbation theory in r²SCAN+rVV10 by our DFT code, on a shifted 2×2×2 mesh, with the ions' part from the harmonic modes at Γ. One soft mode can dominate that part in a cell.", "known_error": "These weren't themselves checked against measurements. In 356 oxide cells both constants were a median 2% above those of a method in VASP, whose static constant erred by about 25% against measured oxides. That one was 1.6 to 1.8 times too high for five of nine films with much La or Zr, and only 0.4 to 0.6 of the four highest measured constants, those of Nb₂O₅, SrTa₂O₆, LaLuO₃ and a bismuth borate.", "electronic_dielectric_constant": 4.92, "static_dielectric_constant": 25.8, "mean_born_charges_e": {"O": -2.61, "Ti": 5.12, "Zr": 5.27}}, "notes_on_the_results": {"remarks": ["1 of the 6 melts showed Bragg peaks at first, and ended amorphous only when cooled again, faster."]}, "run_times": ["r²SCAN+rVV10 relaxation, perturbation theory with a field and Allen–Feldman sums in our DFT code (99 atoms): 622 s on 16 vCPUs (AMD EPYC)."]}